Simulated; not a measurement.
{"formula": "BaNp(PO4)2", "space_group": "C2/c", "property": "orbital make-up of the electronic states", "method": {"name": "r²SCAN+U (U = 1 eV on Np), with Löwdin's projections of the states", "program": "dft", "known_error": "We haven't tested it with a U on an f shell, and without a U another choice of orbitals often changes a share by 10 to 60% of itself, and typically moves a centre by 0.1 eV, or by 0.3 for an early metal's d and 0.7 for a metal's p."}, "notes": ["The DFT code projects the states on free atoms' orbitals, made orthogonal by Löwdin's method, and our own script averages over energy, so counts and shares are approximate.", "A shell's centre is the mean energy of the middle 80% of its filled states, over all its element's atoms, and its marks are the means around their 10% and 90% points. Its count includes its share of the bonds, so a formally empty shell has one too.", "What a shell has below the lowest energy that is counted, as in the 2s bands of N, O and F, is left out, so its count can be short.", "Energies are from the valence-band top, and states are counted down to −12 eV, or −17 for Ba 5p. A shell may have gaps between its marks, so its centre is a mean and needn't be a level. Weight in a distant band can pull a mark far out, and the centre too.", "The U lowers the filled states of the shell that it acts on and raises the empty ones, so these figures depend on its size.", "In reality the 5f states of Np are much changed by spin–orbit coupling and by correlation, which are left out, so their figures are only a rough guide.", "The shares of the highest filled and the lowest empty state are means over any states that are degenerate with them. Those within 0.3 eV can differ, since a flatter band nearby can outweigh that state.", "The rest of the states lies in shells that aren't named, such as most elements' outer s, or in no orbital, as between the atoms. Most metals' empty p shells aren't projected on, so their neighbours' counts and shares take in part of that weight.", "The empty d shell of Ba is projected on for the shares, and not for the counts.", "The d shells of Ba and Np are wide enough to take in part of the neighbours' states, so their weight in the filled states can be too high.", "These states are calculated without spin–orbit coupling, which would split Ba 5p.", "The remaining notes are on the crystal's structure and ground state.", "The ground state's moments on neptunium are the spins alone, without the orbital moments that spin–orbit coupling brings. The real moments on neptunium, and their order, may be quite different, or they may vanish.", "With spin–orbit coupling a gap in r²SCAN+U is usually too narrow, so it needn't be nearer the real one than the gap without.", "r²SCAN+U can choose the wrong magnetic order, or give one to a crystal that really has none."], "caution": "The crystal's structure or ground state is in some doubt; see the notes after the results.", "values": {"filled_shells": {"Ba 5p": {"electrons_per_atom": 6.0, "centre_eV": -10.58, "lower_mark_eV": -10.7, "upper_mark_eV": -9.6}, "Np 6d": {"electrons_per_atom": 1.4, "centre_eV": -4.17, "lower_mark_eV": -6.8, "upper_mark_eV": -1.6}, "Np 5f": {"electrons_per_atom": 3.6, "centre_eV": -0.66, "lower_mark_eV": -3.0, "upper_mark_eV": -0.1}, "P 3p": {"electrons_per_atom": 1.0, "centre_eV": -5.31, "lower_mark_eV": -5.9, "upper_mark_eV": -3.7}, "O 2p": {"electrons_per_atom": 5.0, "centre_eV": -2.95, "lower_mark_eV": -6.1, "upper_mark_eV": -0.9}}, "shares_within_0.3_eV_of_the_valence_band_top_percent": {"Np 5f": 72, "O 2p": 26, "the rest": 1}, "shares_within_0.3_eV_of_the_conduction_band_bottom_percent": {"Np 5f": 90, "O 2p": 7, "Np 6d": 1, "P 3p": 1, "the rest": 2}, "shares_of_the_highest_filled_state_percent": {"Np 5f": 65, "O 2p": 33, "the rest": 1}, "shares_of_the_lowest_empty_state_percent": {"Np 5f": 92, "O 2p": 6, "Np 6d": 1, "the rest": 1}}, "structure": {"cell": {"a": 12.663, "b": 5.399, "c": 9.465, "beta": 102.38}, "sites": [["Ba", "4c", 0.25, 0.25, 0], ["Np", "4e", 0, 0.1848, 0.25], ["P", "8f", 0.0876, 0.2618, 0.6106], ["O", "8f", 0.0313, 0.1857, 0.9097], ["O", "8f", 0.1089, 0.4838, 0.1845], ["O", "8f", 0.122, 0.2806, 0.4639], ["O", "8f", 0.1511, 0.0526, 0.7035]], "relaxed_in": "r²SCAN+U (U = 1 eV on Np)", "starting_structure": "a calculated one from the Materials Project"}, "ground_state": {"method": "r²SCAN+U", "program": "dft", "energy_above_hull_meV_per_atom": 0, "magnetic_order": "antiferromagnetic", "kind_of_order_is_decided_in_this_method": false}, "notes_on_the_results": {"notes": ["The highest energy at which Ba 5p holds most of the states is −10.47 eV, and the next band begins 2.30 eV above that.", "The remaining notes are on the crystal's structure and ground state.", "The magnetic order is undecided, since the lowest states are too close to rank with confidence.", "The gap depends on the order: in r²SCAN+U and on the same k-points, another state, with a net moment of 3.0 μB per formula unit, has a gap that is 0.12 eV narrower.", "The electrons with a U may settle in several states, and this is the lowest that a search found in this cell."]}, "run_times": {"this_property": ["r²SCAN+U single point with density of states, 2 runs (24 atoms, 75 k-points, 726-point k-mesh for the density of states, spin-polarised): 3.9 to 4.5 min each on 16 vCPUs (AMD EPYC).", "Of these, the runs added for the analysis of the shells (methods run: r²SCAN+U) used 62 vCPU-minutes.", "Of these, the runs added for the analysis of the band edges (methods run: r²SCAN+U) used 73 vCPU-minutes.", "A calculation may also rest on runs that weren't added for it."]}}